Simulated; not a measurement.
{"formula": "CsPrMo2O8", "space_group": "Pccm", "property": "phonon spectrum", "method": {"name": "harmonic phonons by finite displacements in r²SCAN", "program": "Our DFT code for the forces and phonopy 4.13 for the interpolation, with our own scripts for the force constants and sums", "known_error": "In our tests of r²SCAN, 11 of 136 crystals with a measured structure had an imaginary mode, and in 7 crystals whose lowest mode was at 20i to 73i cm⁻¹, VASP's lay within 9 cm⁻¹ of it."}, "notes": ["The LO–TO splitting is from Born charges and ε∞ found by perturbation theory in our DFT code with r²SCAN.", "The zone's boundary is listed only where a wave doubles the cell.", "A negative frequency is an imaginary one.", "Wavevectors q are in the reciprocal axes of the conventional cell.", "Our tests of these vibrations against measurement had no crystal with a partly filled 4f shell in the core.", "The remaining notes are on the crystal's structure and ground state.", "Pr is calculated as trivalent, with its 4f electrons held in the core, so their moment and levels are left out. Its PAW file is pslibrary's, regenerated with an added f projector that was set by agreement with VASP.", "Pr's filled 4f level can really lie above the anions' bands, and narrow the gap greatly.", "The gap in r²SCAN is usually too narrow, unless a real 4f level lies inside it."], "caution": "Some of these results are doubtful; see the notes after them.", "values": {"has_imaginary_modes": null, "highest_frequency_cm-1": 970, "optical_frequencies_at_gamma_cm-1": [32, 43, 48, 52, 54, 63, 66, 82, 92, 93, 96, 98, 101, 115, 119, 125, 132, 137, 139, 143, 150, 152, 161, 165, 171, 176, 203, 210, 210, 216, 227, 250, 254, 261, 298, 310, 314, 324, 340, 351, 354, 355, 356, 363, 363, 366, 382, 382, 387, 392, 406, 424, 437, 709, 725, 730, 739, 761, 770, 818, 833, 851, 871, 873, 876, 934, 935, 952, 970], "frequencies_at_zone_boundary_cm-1": {"q = (0, 1/2, 0)": [-5, 20, 40, 41, 42, 45, 48, 54, 65, 70, 85, 89, 93, 93, 95, 104, 109, 110, 130, 132, 133, 137, 138, 146, 163, 165, 167, 170, 187, 202, 205, 207, 217, 231, 245, 253, 270, 299, 311, 324, 324, 342, 347, 350, 354, 356, 363, 363, 369, 382, 382, 389, 396, 406, 433, 433, 712, 725, 738, 750, 762, 770, 822, 856, 865, 869, 870, 874, 944, 944, 967, 969], "q = (0, 0, 1/2)": [22, 22, 44, 44, 48, 48, 58, 58, 66, 66, 70, 70, 98, 98, 105, 105, 123, 123, 140, 140, 149, 149, 152, 152, 168, 168, 188, 188, 196, 196, 200, 200, 216, 216, 218, 218, 284, 284, 310, 310, 337, 337, 348, 348, 353, 353, 371, 371, 380, 380, 388, 388, 414, 414, 418, 418, 715, 715, 734, 734, 799, 799, 843, 843, 871, 871, 877, 877, 934, 934, 960, 960], "q = (1/2, 1/2, 0)": [25, 42, 45, 49, 49, 50, 53, 66, 68, 76, 80, 91, 99, 102, 103, 112, 114, 119, 119, 119, 131, 138, 141, 147, 150, 174, 174, 176, 183, 200, 204, 213, 224, 230, 237, 242, 268, 277, 294, 300, 321, 339, 348, 350, 356, 365, 373, 374, 378, 386, 390, 392, 405, 406, 418, 419, 704, 715, 753, 787, 796, 802, 807, 828, 831, 850, 876, 920, 945, 945, 945, 949], "q = (1/2, 0, 0)": [26, 41, 43, 46, 52, 54, 56, 66, 68, 75, 89, 91, 93, 102, 104, 110, 117, 117, 119, 129, 134, 138, 144, 146, 157, 166, 172, 176, 177, 199, 202, 214, 221, 233, 237, 248, 262, 271, 292, 299, 320, 339, 348, 356, 358, 365, 374, 375, 377, 384, 391, 391, 406, 411, 418, 419, 705, 716, 751, 785, 795, 799, 802, 834, 834, 845, 877, 925, 935, 943, 952, 954], "q = (0, 1/2, 1/2)": [34, 34, 37, 37, 47, 47, 59, 59, 68, 68, 71, 71, 94, 94, 105, 105, 113, 113, 144, 144, 145, 145, 158, 158, 167, 167, 184, 184, 193, 193, 205, 205, 209, 209, 224, 224, 290, 290, 311, 311, 327, 327, 346, 346, 353, 353, 371, 371, 380, 380, 387, 387, 416, 416, 418, 418, 721, 721, 733, 733, 805, 805, 838, 838, 868, 868, 870, 870, 952, 952, 952, 952], "q = (1/2, 0, 1/2)": [43, 43, 48, 48, 58, 58, 67, 67, 80, 80, 91, 91, 95, 95, 109, 109, 116, 116, 127, 127, 146, 146, 159, 159, 165, 165, 184, 184, 188, 188, 203, 203, 216, 216, 224, 224, 265, 265, 313, 313, 319, 319, 348, 348, 356, 356, 377, 377, 380, 380, 404, 404, 407, 407, 413, 413, 711, 711, 774, 774, 786, 786, 805, 805, 866, 866, 893, 893, 938, 938, 953, 953], "q = (1/2, 1/2, 1/2)": [46, 46, 50, 50, 50, 50, 64, 64, 76, 76, 89, 89, 96, 96, 108, 108, 119, 119, 126, 126, 142, 142, 158, 158, 171, 171, 184, 184, 191, 191, 202, 202, 214, 214, 224, 224, 270, 270, 314, 314, 320, 320, 349, 349, 353, 353, 374, 374, 380, 380, 402, 402, 408, 408, 413, 413, 710, 710, 778, 778, 786, 786, 811, 811, 858, 858, 894, 894, 945, 945, 947, 947]}, "dispersion_cm-1": {"(ζ, 0, 0)": {"ζ = 0": [0, 0, 0, 32, 43, 52, 52, 54, 63, 66, 82, 92, 93, 96, 101, 101, 115, 119, 125, 132, 137, 139, 143, 150, 153, 161, 171, 176, 203, 205, 210, 210, 216, 227, 250, 254, 277, 298, 310, 314, 324, 340, 351, 354, 355, 357, 363, 363, 366, 382, 382, 391, 392, 406, 424, 437, 725, 730, 739, 761, 761, 770, 818, 833, 871, 873, 876, 912, 935, 941, 952, 970], "ζ = 1/4*": [34, 36, 39, 43, 48, 52, 56, 63, 64, 65, 70, 87, 99, 100, 102, 109, 117, 123, 125, 125, 132, 137, 138, 144, 158, 166, 176, 182, 186, 200, 202, 216, 218, 237, 242, 243, 271, 284, 294, 312, 323, 339, 350, 357, 357, 361, 368, 372, 373, 378, 383, 392, 402, 413, 422, 425, 714, 717, 746, 774, 776, 784, 811, 833, 857, 859, 875, 920, 935, 942, 952, 962], "ζ = 1/2": [26, 41, 43, 46, 52, 54, 56, 66, 68, 75, 89, 91, 93, 102, 104, 110, 117, 117, 119, 129, 134, 138, 144, 146, 157, 166, 172, 176, 177, 199, 202, 214, 221, 233, 237, 248, 262, 271, 292, 299, 320, 339, 348, 356, 358, 365, 374, 375, 377, 384, 391, 391, 406, 411, 418, 419, 705, 716, 751, 785, 795, 799, 802, 834, 834, 845, 877, 925, 935, 943, 952, 954]}, "(0, ζ, 0)": {"ζ = 0": [0, 0, 0, 32, 43, 48, 52, 54, 66, 82, 82, 92, 93, 96, 98, 101, 115, 119, 125, 132, 137, 139, 143, 150, 152, 161, 165, 171, 181, 203, 210, 210, 216, 227, 250, 254, 261, 298, 314, 317, 324, 340, 351, 354, 355, 357, 363, 363, 369, 382, 382, 387, 392, 406, 433, 437, 709, 725, 739, 750, 761, 770, 818, 851, 869, 871, 873, 876, 934, 952, 966, 970], "ζ = 1/4*": [-4, 13, 27, 35, 44, 46, 49, 54, 68, 77, 83, 93, 93, 94, 96, 104, 108, 116, 129, 132, 136, 137, 139, 147, 159, 165, 168, 169, 182, 202, 207, 212, 213, 229, 248, 253, 265, 299, 313, 321, 324, 341, 350, 351, 355, 355, 363, 363, 369, 382, 382, 388, 394, 406, 433, 435, 710, 725, 739, 750, 761, 770, 820, 853, 868, 869, 871, 875, 937, 950, 966, 969], "ζ = 1/2": [-5, 20, 40, 41, 42, 45, 48, 54, 65, 70, 85, 89, 93, 93, 95, 104, 109, 110, 130, 132, 133, 137, 138, 146, 163, 165, 167, 170, 187, 202, 205, 207, 217, 231, 245, 253, 270, 299, 311, 324, 324, 342, 347, 350, 354, 356, 363, 363, 369, 382, 382, 389, 396, 406, 433, 433, 712, 725, 738, 750, 762, 770, 822, 856, 865, 869, 870, 874, 944, 944, 967, 969]}, "(0, 0, ζ)": {"ζ = 0": [0, 0, 0, 32, 43, 48, 54, 54, 63, 66, 82, 92, 96, 98, 101, 104, 115, 119, 125, 132, 137, 143, 150, 152, 161, 163, 165, 171, 176, 203, 210, 211, 216, 227, 250, 254, 261, 298, 310, 314, 324, 340, 354, 355, 357, 358, 363, 366, 382, 382, 387, 389, 392, 406, 424, 437, 709, 725, 730, 739, 761, 818, 833, 851, 871, 873, 876, 880, 934, 935, 952, 970], "ζ = 1/8*": [-2, 12, 18, 33, 41, 50, 54, 55, 62, 66, 84, 91, 94, 98, 103, 104, 117, 120, 127, 134, 138, 144, 152, 152, 163, 163, 165, 173, 176, 203, 209, 211, 216, 226, 245, 250, 264, 299, 308, 315, 323, 341, 353, 353, 354, 360, 367, 367, 379, 382, 383, 391, 396, 407, 424, 435, 710, 726, 728, 738, 766, 817, 834, 851, 871, 874, 876, 880, 934, 935, 953, 969], "ζ = 1/4*": [6, 24, 34, 36, 37, 50, 56, 57, 59, 64, 82, 88, 92, 98, 104, 104, 120, 121, 132, 137, 142, 146, 152, 154, 165, 167, 167, 177, 177, 202, 204, 212, 215, 225, 234, 239, 269, 301, 302, 320, 321, 344, 350, 352, 353, 358, 369, 374, 377, 378, 382, 393, 403, 408, 422, 431, 711, 723, 728, 737, 777, 813, 836, 849, 870, 874, 875, 879, 934, 935, 954, 967], "ζ = 1/2": [22, 22, 44, 44, 48, 48, 58, 58, 66, 66, 70, 70, 98, 98, 105, 105, 123, 123, 140, 140, 149, 149, 152, 152, 168, 168, 188, 188, 196, 196, 200, 200, 216, 216, 218, 218, 284, 284, 310, 310, 337, 337, 348, 348, 353, 353, 371, 371, 380, 380, 388, 388, 414, 414, 418, 418, 715, 715, 734, 734, 799, 799, 843, 843, 871, 871, 877, 877, 934, 934, 960, 960]}}, "density_of_states": {"bin_width_cm-1": 50, "percent_of_modes": [7, 12, 13, 9, 9, 3, 7, 12, 6, 0, 0, 0, 0, 0, 4, 4, 4, 5, 4, 3], "percent_imaginary": "<0.1"}, "mean_frequency_cm-1": null, "zero_point_energy_meV_per_atom": null, "vibrational_entropy_J_per_K_mol_atoms": null, "isochoric_heat_capacity_J_per_K_mol_atoms": null}, "structure": {"cell": {"a": 5.139, "b": 9.659, "c": 8.322}, "sites": [["Cs", "2e", 0, 0, 0.25], ["Pr", "2g", 0, 0.5, 0.25], ["Mo", "4q", 0.4814, 0.2991, 0], ["O", "4q", 0.2581, 0.5711, 0], ["O", "4q", 0.376, 0.862, 0], ["O", "8r", 0.27, 0.3075, 0.1687]], "relaxed_in": "r²SCAN", "starting_structure": "a measured one from the Crystallography Open Database"}, "ground_state": {"method": "r²SCAN", "program": "our DFT code", "energy_above_hull_meV_per_atom": 0, "magnetic_order_without_4f_moments": "none"}, "notes_on_the_results": {"notes": ["The force constants are from frozen waves at 8 distinct wavevectors, on a superlattice that is at least 10 Å across. One more wave was calculated, where the interpolation was imaginary.", "It isn't settled whether any mode is imaginary. The lowest calculated mode is 5i cm⁻¹ at q = (0, 1/2, 0). That mode's stiffness is within the calculation's noise of zero. It has 30% of its kinetic energy on Mo, 28% on Cs, 22% on Pr and 20% on O.", "The optical frequencies at Γ are without the shift of the longitudinal modes, which takes none above the highest.", "The sums over the modes don't count as values, since they need every mode to be real, which is in doubt. With every imaginary mode taken as a real one of the same size, the sums over the zone give a mean frequency of 350 cm⁻¹, a zero-point energy of 65.0 meV per atom, and at 298 K an entropy of 25.3 and a heat capacity of 19.1 J/(K·mol of atoms). The lowest gap in the spectrum runs from 254 to 261 cm⁻¹.", "The dispersion's lines are in the reciprocal axes of the conventional cell, and run from Γ up to the wave that doubles the primitive cell. A point with * is interpolated, which is least sure for the lowest branches, and can make a real mode imaginary. At ζ = 0 the longitudinal modes have their shift for that direction. Here the interpolation may well make the lowest modes too soft."]}, "run_times": {"this_property": ["Our DFT code, r²SCAN single point, 2 runs (24 atoms): 20 s (45 k-points) and 23 s (32 k-points) on 4 vCPUs (AMD EPYC).", "Our DFT code, r²SCAN single point, 117 runs: from 9 s (24 atoms, 32 k-points) to 50 s (72 atoms, 15 k-points) on 16 vCPUs (AMD EPYC), summing to 47 min.", "Our DFT code, r²SCAN DFPT permittivity and Born charges with their ground state (24 atoms, 24 k-points): 2.1 min on 16 vCPUs (AMD EPYC).", "phonopy, phonon spectrum and thermal properties from given force constants (24 atoms): 6 s on 4 vCPUs (AMD EPYC).", "phonopy, phonon density of states from given force constants (24 atoms): 4 s on 4 vCPUs (AMD EPYC).", "phonopy, phonon dispersion from given force constants (24 atoms): 3 s on 4 vCPUs (AMD EPYC).", "Together these used 13 vCPU-hours."]}}